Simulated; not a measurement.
{"material": "Li(110) on TaN-ended Ta₂N(11−21) (ε-Fe₂N structure)", "family": "metal films on conducting carbides and nitrides", "design": {"metal": "Li(110)", "substrate": "Ta2N(11-21):TaN"}, "interface": "Li(110) on TaN-ended Ta₂N(11−21) (ε-Fe₂N structure)", "metal_structure": "bcc", "model": "A clean film on a clean face, at 0 K. It is strained to a common cell with at least six of its atoms to a layer, and never to a smaller one or a multiple of that, even where the two lattices match, so it usually meets the face at many different sites. The work of adhesion is the work to part them, or twice the metal's surface energy if that is less. The contact angle follows from it by the Young–Dupré equation.", "method": "r²SCAN+rVV10 with PAW at 450 eV, in the DFT code. The learned potential PET-MAD searched for the face's reconstruction and the film's placing, and DFT relaxed the lowest that it found, with the ceramic's lower half held and the film's outer layers rigid. There is no dipole correction. Each material's crystal and surface energy, and an insulator's band edges, were calculated once beforehand, and aren't among this design's timed runs.", "check_against_measurements": {"summary": "The work of adhesion was compared with published wetting, mostly read at second hand (Samsonov 1980, Xiao 1996, Nicholas 1998, Frage 2002, and others). Nearly all is of liquid drops, whose works were divided by 0.78, the median ratio of the liquids' measured tensions to the calculated surface energies. Only six pairs on these crystals were scored, too few for a verdict. Changes between Ag, Cu, Co and Ni on TiN were 0.89 J/m² off, against 1.68 for predicting none. The one change of substrate was 2.7 J/m² off, against a single doubtful angle for Co on ZrN, so the least change is supported only for a change of metal. On TiN and TiC, Ag, Cu, Co and Sn came out 0.5 to 1.2 J/m² too high. Pairs that reacted in the laboratory or were disputed were left out, though some are allowed here, such as Co on TiC. The angle was not scored, and the height is unchecked. Those six are all on the rock salt structure. Two that were found later, Cu on Mo₂C and Ag on Ti₂SnC, were missed by 0.1 and 0.2 J/m². The second was calculated to wet fully, so its value is just twice silver's surface energy. The other structures are unchecked, as are films of Sb, Bi and compounds.", "properties": {"work of adhesion": {"bar": "missed, with an error in a change of 1.30 J/m² where at most 0.45 was allowed, on 4 independent changes where 8 were needed", "least_change_taken_as_resolved": "1.5 J/m²"}}}, "warnings": ["This face's ending names its highest atoms, or an ionic crystal's highest cation, which needn't make up its whole outer plane."], "work_of_adhesion_J_per_m2": 1.1, "work_to_part_J_per_m2": 2.22, "work_to_part_before_sides_relax_J_per_m2": 2.31, "work_to_part_by_PET_MAD_J_per_m2": 2.14, "given_back_as_sides_relax_J_per_m2": {"film": 0.02, "ceramic": 0.07}, "contact_angle_degrees": 0, "metal_surface_energy_J_per_m2": 0.55, "ceramic_surface_energy_mean_of_both_faces_J_per_m2": 2.89, "first_layer_above_highest_ceramic_atom_angstrom": 2.13, "first_layer_to_nearest_ceramic_atom": {"Li–Ta": {"least_angstrom": 2.94, "mean_angstrom": 2.99, "film_atoms": 6, "film_atoms_near_the_least": 6, "near_means_within_angstrom": 0.35}, "Li–N": {"least_angstrom": 2.0, "mean_angstrom": 3.07, "film_atoms": 6, "film_atoms_near_the_least": 2, "near_means_within_angstrom": 0.35}}, "in_the_top_angstrom_of_a_cell_of_the_bare_face": "2 N and 6 Ta", "area_angstrom2": 51.1, "film_principal_strains": [0.0467, -0.0474], "angle_as_laid_between_film_shortest_in_plane_bond_and_face_shortest_repeat_degrees": 24.0, "k_mesh": [4, 4, 1], "crystals": ["Ta₂N is indexed in P-31m, with a = 5.279 Å, c = 4.921 Å, as DFT relaxed it. It started from the Materials Project's entry mp-1079438, which PET-MAD relaxed first."], "structure_relaxed_by_PET_MAD": {"cell_angstrom": [[7.217, 0.0, 0.0], [-1.424, 7.075, 0.0], [0.0, 0.0, 28.482]], "elements": ["Ta", "Ta", "Ta", "N", "Ta", "Ta", "Ta", "N", "N", "Ta", "Ta", "Ta", "N", "Ta", "Ta", "Ta", "N", "N", "Ta", "Ta", "Ta", "N", "Ta", "Ta", "Ta", "N", "N", "Ta", "Ta", "Ta", "N", "Ta", "Ta", "Ta", "N", "N", "Li", "Li", "Li", "Li", "Li", "Li", "Li", "Li", "Li", "Li", "Li", "Li", "Li", "Li", "Li", "Li", "Li", "Li", "Li", "Li", "Li", "Li", "Li", "Li"], "positions_angstrom": [[3.638, 2.959, 13.557], [1.588, 0.533, 13.523], [5.491, 5.295, 13.516], [0.422, 5.517, 13.473], [0.625, 3.43, 13.135], [2.584, 5.712, 13.237], [6.016, 1.027, 13.229], [5.734, 3.174, 13.478], [2.143, 2.174, 12.283], [0.301, 5.657, 11.285], [5.588, 3.294, 11.242], [3.666, 0.934, 11.311], [5.781, 1.166, 11.136], [4.573, 6.118, 10.915], [0.684, 1.412, 10.885], [2.64, 3.757, 10.89], [2.198, 0.192, 9.934], [6.044, 4.893, 9.913], [5.608, 1.317, 8.951], [2.253, 6.033, 8.95], [0.323, 3.676, 8.95], [2.437, 3.913, 8.749], [2.63, 1.798, 8.577], [4.566, 4.19, 8.512], [-0.744, 6.535, 8.568], [6.233, 2.823, 5.509], [4.171, 0.513, 7.636], [2.252, 4.109, 6.603], [0.334, 1.699, 6.528], [4.216, 6.408, 6.634], [-0.888, 6.657, 6.272], [-0.627, 4.531, 6.443], [1.23, 6.898, 6.319], [4.594, 2.221, 6.433], [2.696, 5.732, 5.5], [2.428, 1.993, 6.25], [0.631, 5.39, 15.465], [3.516, 4.814, 15.859], [-1.285, 2.991, 15.477], [1.614, 2.402, 15.798], [2.528, 7.752, 15.512], [-1.832, 7.126, 15.856], [0.622, 7.316, 17.902], [3.474, 6.55, 18.247], [-1.292, 4.965, 17.953], [1.543, 4.204, 18.185], [3.996, 2.618, 17.901], [-0.383, 1.845, 18.206], [1.194, 5.817, 20.526], [3.837, 4.638, 20.526], [-0.737, 3.459, 20.526], [1.906, 2.28, 20.526], [3.124, 8.175, 20.526], [-1.449, 6.996, 20.526], [0.838, 7.586, 22.982], [3.48, 6.407, 22.982], [-1.093, 5.228, 22.982], [1.55, 4.048, 22.982], [4.193, 2.869, 22.982], [-0.381, 1.69, 22.982]]}, "structure_relaxed_by_DFT": {"cell_angstrom": [[7.217, 0.0, 0.0], [-1.424, 7.075, 0.0], [0.0, 0.0, 28.482]], "elements": ["Ta", "Ta", "Ta", "N", "Ta", "Ta", "Ta", "N", "N", "Ta", "Ta", "Ta", "N", "Ta", "Ta", "Ta", "N", "N", "Ta", "Ta", "Ta", "N", "Ta", "Ta", "Ta", "N", "N", "Ta", "Ta", "Ta", "N", "Ta", "Ta", "Ta", "N", "N", "Li", "Li", "Li", "Li", "Li", "Li", "Li", "Li", "Li", "Li", "Li", "Li", "Li", "Li", "Li", "Li", "Li", "Li", "Li", "Li", "Li", "Li", "Li", "Li"], "positions_angstrom": [[3.658, 2.959, 13.518], [1.591, 0.51, 13.486], [5.505, 5.277, 13.513], [0.435, 5.504, 13.48], [0.658, 3.417, 13.175], [2.604, 5.729, 13.169], [6.011, 1.022, 13.218], [5.76, 3.145, 13.505], [2.154, 2.158, 12.271], [0.323, 5.645, 11.262], [5.6, 3.31, 11.248], [3.672, 0.934, 11.297], [5.78, 1.174, 11.133], [4.544, 6.106, 10.889], [0.678, 1.414, 10.902], [2.66, 3.755, 10.89], [2.184, 0.202, 9.932], [6.059, 4.916, 9.914], [5.608, 1.317, 8.951], [2.253, 6.033, 8.95], [0.323, 3.676, 8.95], [2.437, 3.913, 8.749], [2.63, 1.798, 8.577], [4.566, 4.19, 8.512], [-0.744, 6.535, 8.568], [6.233, 2.823, 5.509], [4.171, 0.513, 7.636], [2.252, 4.109, 6.603], [0.334, 1.699, 6.528], [4.216, 6.408, 6.634], [-0.888, 6.657, 6.272], [-0.627, 4.531, 6.443], [1.23, 6.898, 6.319], [4.594, 2.221, 6.433], [2.696, 5.732, 5.5], [2.428, 1.993, 6.25], [0.658, 5.384, 15.466], [3.549, 4.825, 15.816], [-1.271, 3.01, 15.495], [1.658, 2.358, 15.772], [2.536, 7.734, 15.513], [-1.785, 7.086, 15.849], [0.638, 7.309, 17.967], [3.462, 6.514, 18.237], [-1.271, 4.949, 17.94], [1.538, 4.16, 18.14], [4.023, 2.616, 17.952], [-0.391, 1.804, 18.17], [1.187, 5.823, 20.49], [3.83, 4.644, 20.49], [-0.744, 3.465, 20.49], [1.899, 2.286, 20.49], [3.118, 8.181, 20.49], [-1.456, 7.002, 20.49], [0.831, 7.592, 22.947], [3.474, 6.413, 22.947], [-1.1, 5.234, 22.947], [1.543, 4.054, 22.947], [4.186, 2.875, 22.947], [-0.388, 1.696, 22.947]]}, "work_of_adhesion_is_capped": "The calculated work to part is larger than the metal's own work of cohesion, so the work of adhesion is the latter. The work to part is the interface's, and a margin of under about 0.1 J/m² doesn't settle which would break first.", "run_times": ["search of a film's placings with PET-MAD (60 atoms): 56 s on 16 vCPUs (AMD EPYC).", "r²SCAN+rVV10 relaxation of a slab, 5 runs (24 to 60 atoms): 25 to 121 s each on 16 vCPUs (AMD EPYC)."]}